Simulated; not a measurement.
{"title": "Diffusion of Mo through ordered Ti₂CN, by Ti vacancies", "series": ["Guests in ordered Ti₂CN, on the Ti site", "Mo in conducting nitrides, on a metal's site"], "method": "Plane-wave PAW DFT in our DFT code, in a neutral periodic cell of the ideal crystal, of fixed size, at 0 K, with no zero-point energy or spin–orbit coupling. The learned potential PET-OMat-S 1.0 proposed starting structures, and gives none of the values. r²SCAN relaxed them with quicker settings: a 2×2×2 k-mesh, a smearing of 0.2 eV, coarser grids, larger cores for a host's late metals, and plane waves that fade out around 390 eV. r²SCAN's energies are single points at those structures, on a 6×6×6 mesh (interpolated from a coarser one) with that cutoff at 510 eV and a search for lower electronic and magnetic states, and are extrapolated from a smearing of 0.1 eV to none. PBEsol, RPBE and optB86b-vdW gave single points on the coarse mesh, with spin only where r²SCAN has moments and with those structures stretched to each one's own lattice, and take r²SCAN's correction for the mesh. HSE06 did likewise at r²SCAN's lattice, for r²SCAN's lowest form and highest saddle alone, though a hybrid on so coarse a mesh is unreliable in a conductor.", "search": "The potential found 25 forms and tried 118 paths between them. r²SCAN then made 17 relaxations, screened the saddles that could matter by single points, and made 13 climbing-image elastic bands, from bent starts. No saddle's vibrations were calculated. The search allows one vacancy, within 5.4 Å of the guest, and at most one host atom on a wrong site, so it leaves out clusters of vacancies. This is diffusion through the perfect lattice, while in a real film grain boundaries are often much faster.", "definitions": "The migration barrier is the highest saddle of the lowest path found on which the guest can travel without end, over the defect's lowest form. The pair has to travel as a whole, so the vacancy must also get round the guest, or leave it and come back. A binding energy is positive where the two attract. The activation energies are the highest saddle over the lone guest on its site, with and without the cost of making the vacancy, and hold at low temperature while few guests are paired. But where a vacancy costs less than the binding energy, most guests on these sites are paired in equilibrium, so the one with equilibrium vacancies counts from the pair, and equals the migration barrier. Clusters aren't allowed for. A guest that prefers another sort of site has to pay that difference too. A removed host atom joins its own pure element (hexagonal close-packed Ti; diamond; N₂ gas), so energies for different sites aren't for one equilibrium. A relaxation volume is by how much the defect would swell the crystal at a fixed shape (which the bulk modulus also assumes), and directions are on the conventional cell's three axes.", "known_errors": "Against measurements, the main method's activation energies with equilibrium vacancies, taken at a pure element's chemical potential or midway between the two and not at these records' narrower limits, were 51% off on average (2.25 eV, and at worst 101% too high, for Mo in MoSi₂) for 10 cases in TiC, ZrC, NbC, NiAl, MoSi₂, TiSi₂, CoSi₂ and TiN, and 9 were too high. That misses our mark for the values. The other functionals erred alike. The cell's size and the search's limits explain a part. The rest, which wasn't tested, is probably that real samples are off stoichiometry, and diffuse by clusters of defects or along boundaries. So diffusion in a real film may be many decades faster. The barrier wasn't checked apart from the other terms. In tests, a final mesh 1.6 times as dense moved 9 barriers by 0.01 eV on average (0.4% of their size, and 0.03 eV at most), and 21 vacancies' formation energies by 0.03 eV on average (1.4% of their size, and 0.13 eV at most). Cells of twice the size moved 14 barriers by 0.09 eV on average (3.0% of their size, and 0.39 eV at most), and 12 vacancies' formation energies by 0.07 eV on average (2.3% of their size, and 0.29 eV at most). VASP in our DFT code's place moved 7 barriers by 0.01 eV on average (0.3% of their size, and 0.02 eV at most), and 4 vacancies' formation energies by 0.01 eV on average (0.3% of their size, and 0.02 eV at most). The search can miss a lower path or form. Of 53 routes that a test searched again, twice as hard and with other potentials, 4 ended with a saddle or a resting form over 0.1 eV lower, and 2 with one that much higher, by up to 23% of the barrier. Binding energies are less sure in proportion. The denser mesh moved 7 of them by 0.03 eV on average (9% of their size, and 0.06 eV at most), and the larger cells moved 10 by 0.04 eV (10%, and 0.14 eV at most).", "host": {"name": "ordered Ti₂CN", "structure": "rock salt with C and N in the γ-LiFeO₂ order, as a model of the random alloy", "space_group": "I4_1/amd (141)", "r²SCAN lattice constants, Å": [4.272, 4.272, 8.582], "r²SCAN bulk modulus, GPa": 280, "supercell": "128 sites, at least 12.08 Å from their images", "formation energy, eV per atom": {"r²SCAN": -1.54, "PBEsol": -1.47, "RPBE": -1.24, "optB86b-vdW": -1.49}, "r²SCAN mean Bader charges, e": {"Ti": 1.83, "C": -1.9, "N": -1.76}}, "values": {"migration barrier, eV": {"r²SCAN": 4.63, "PBEsol": 4.77, "RPBE": 4.4, "optB86b-vdW": 4.64, "HSE06": 4.58}, "vacancy's formation energy, eV": {"against pure Ti": {"r²SCAN": 5.65, "PBEsol": 6.03, "RPBE": 5.2, "optB86b-vdW": 5.8}}, "activation energy with equilibrium vacancies, eV": {"against pure Ti": {"r²SCAN": 9.94, "PBEsol": 10.43, "RPBE": 9.26, "optB86b-vdW": 10.09}}, "binding energy of the lowest pair, eV": {"r²SCAN": 0.35, "PBEsol": 0.37, "RPBE": 0.35, "optB86b-vdW": 0.35}, "activation energy at a fixed concentration of vacancies, eV": {"r²SCAN": 4.29, "PBEsol": 4.41, "RPBE": 4.05, "optB86b-vdW": 4.3}, "r²SCAN binding energy of a pair 5.25 Å apart, partly with the quicker settings, eV": 0.08, "the path's highest hop that moves the guest": {"in which": "the guest moves 3.03 Å", "its top over the lowest pair, eV": {"r²SCAN": 4.63, "PBEsol": 4.75, "RPBE": 4.4, "optB86b-vdW": 4.6}}, "directions": "That barrier is for travel along [1 0 0] or any equivalent. A vacancy that goes further than 5.4 Å from the guest wasn't tried, and might open more directions at that barrier.", "migration barrier in all three dimensions (an upper bound), eV": {"r²SCAN": 5.12, "PBEsol": 5.3, "RPBE": 4.83, "optB86b-vdW": 5.13}, "agreement": "r²SCAN, PBEsol, RPBE and optB86b-vdW put the migration barrier from 4.40 to 4.77 eV, a spread of 8% of r²SCAN's value."}, "rates": {"about": "Each is log₁₀ of a rate in s⁻¹, as ν exp(−E/kT) with that functional's energy. ν is 7.4 THz, the frequency in a sine-shaped well of the limiting hop's r²SCAN height, length and mass. That leaves out the entropy and the number of equivalent hops, which can add two or more decades, and an error of 0.1 eV is 0.75 decades at 400 °C.", "one pair's passages over the highest saddle": {"100 °C": {"r²SCAN": -49.7, "PBEsol": -51.6, "RPBE": -46.5, "optB86b-vdW": -49.9}, "400 °C": {"r²SCAN": -21.8, "PBEsol": -22.9, "RPBE": -20.1, "optB86b-vdW": -21.9}, "800 °C": {"r²SCAN": -8.9, "PBEsol": -9.5, "RPBE": -7.8, "optB86b-vdW": -8.9}}}, "the lowest form, in r²SCAN": {"form": "The guest is on a site of Ti, 0.16 Å from its centre. Empty site: Ti (2.9 Å from the guest).", "guest's nearest atoms' distances, Å": {"C": [1.98, 2.11, 2.18], "N": [2.16, 2.16, 2.36]}, "guest's Bader charge, e": 1.62, "guest's Bader volume, Å³": 11.1, "guest's moment, μB": 0.0, "relaxation volume, Å³": -1.3, "atoms around the guest (x y z from it, Å)": "C 0.00 -0.05 1.98; C 0.00 2.09 -0.24; N 2.16 -0.04 -0.16; N -2.16 -0.04 -0.16; C 0.00 -2.18 -0.17; N 0.00 -0.04 -2.36; Ti 2.12 0.02 1.98; Ti -2.12 0.02 1.98; Ti -2.09 2.08 -0.15; Ti 2.09 2.08 -0.15; Ti 0.00 -2.22 1.96; Ti 2.13 -2.16 -0.19; Ti -2.13 -2.16 -0.19; Ti 0.00 2.09 -2.34; Ti 0.00 -2.17 -2.31; Ti 2.12 -0.03 -2.36; Ti -2.12 -0.03 -2.36"}, "the highest saddle, in r²SCAN": {"on a hop in which": "an atom of Ti moves 2.91 Å", "that atom's nearest atoms' distances, Å": {"N": [1.86, 2.27], "C": [1.88, 2.22]}, "guest's nearest atoms' distances, Å": {"C": [2.03, 2.16, 2.16], "N": [2.14, 2.18, 2.33]}, "guest's Bader charge, e": 1.59, "guest's Bader volume, Å³": 11.2, "guest's moment, μB": 0.0, "relaxation volume, Å³": 5.0, "atoms around the guest (x y z from it, Å)": "C -0.09 -0.03 2.03; N -2.12 0.00 -0.24; C 0.04 -2.15 -0.17; C 0.01 2.16 -0.14; N 2.17 0.01 -0.14; N 0.02 0.02 -2.33; Ti -0.05 2.13 1.99; Ti 0.04 -2.15 1.97; Ti 2.16 0.02 2.02; Ti -2.10 2.09 -0.14; Ti -2.09 -2.09 -0.21; Ti 2.12 2.13 -0.17; Ti 2.15 -2.12 -0.19; Ti 0.03 -2.11 -2.29; Ti 0.00 2.14 -2.28; Ti 2.13 0.02 -2.31; Ti -2.10 0.01 -2.35"}, "path": {"about": "Energies here are r²SCAN's with the quicker settings, over form A, which is the lowest with the final ones. These hops can be repeated without end, and each round advances the guest by 2.14 Å along [1 0 0] on average.", "forms": {"A": {"energy, eV": 0.0, "form": "The guest is on a site of Ti, 0.16 Å from its centre. Empty site: Ti (2.9 Å from the guest)."}, "B": {"energy, eV": -0.03, "form": "The guest is on a site of Ti, 0.14 Å from its centre. Empty site: Ti (2.9 Å from the guest)."}, "C": {"energy, eV": 0.26, "form": "The guest is on a site of Ti, 0.09 Å from its centre. Empty site: Ti (5.2 Å from the guest)."}, "D": {"energy, eV": 0.06, "form": "The guest is on a site of Ti, 0.09 Å from its centre. Empty site: Ti (2.9 Å from the guest)."}, "E": {"energy, eV": 0.09, "form": "The guest is on a site of Ti, 0.09 Å from its centre. Empty site: Ti (3.0 Å from the guest)."}}, "hops": [{"from": "B", "to": "C", "in which": "an atom of Ti moves 2.91 Å", "top, eV": 4.55}, {"from": "C", "to": "A", "in which": "an atom of Ti moves 2.91 Å", "top, eV": 3.92}, {"from": "A", "to": "C", "in which": "an atom of Ti moves 2.91 Å", "top, eV": 3.92}, {"from": "C", "to": "B", "in which": "an atom of Ti moves 2.91 Å", "top, eV": 4.55}, {"from": "B", "to": "D", "in which": "an atom of Ti moves 2.89 Å", "top, eV": 3.91}, {"from": "D", "to": "E", "in which": "an atom of Ti moves 2.91 Å", "top, eV": 4.39}, {"from": "E", "to": "E", "in which": "the guest moves 3.03 Å", "top, eV": 4.54}, {"from": "E", "to": "D", "in which": "an atom of Ti moves 2.91 Å", "top, eV": 4.39}, {"from": "D", "to": "B", "in which": "an atom of Ti moves 2.89 Å", "top, eV": 3.91}]}, "run_times": ["r²SCAN relaxation of the perfect supercell, in our DFT code (128 atoms): 63 s on 16 vCPUs (AMD EPYC).", "r²SCAN single points at the full cutoff, on the fine mesh with a search for lower electronic states, and on the coarse mesh, in our DFT code, 10 runs (127 to 128 atoms): 422 to 1,418 s each on 16 vCPUs (AMD EPYC, Intel Xeon).", "single points in PBEsol, RPBE, optB86b-vdW, in our DFT code, 4 runs (127 to 128 atoms): 143 to 2,812 s each on 8 vCPUs (AMD EPYC).", "relaxations of a reference crystal or molecule in each functional, in our DFT code, 10 runs (1 to 8 atoms): 5 to 119 s each on 8 vCPUs (AMD EPYC).", "a search for forms and paths with the learned potential PET-OMat-S 1.0, which only proposes structures (127 atoms): 1,469 s on 8 vCPUs (AMD EPYC).", "a stretch of the search for the lowest path, which is many r²SCAN relaxations and elastic bands, in our DFT code, 6 runs (127 atoms): 895 to 3,126 s each on 16 vCPUs (AMD EPYC, Intel Xeon).", "single points in HSE06, in our DFT code (127 atoms): 48 s on one H100.", "a search for single sites' forms with the learned potential PET-OMat-S 1.0, which only proposes structures, 2 runs (127 to 128 atoms): 100 to 212 s each on 4 vCPUs (AMD EPYC, Intel Xeon).", "r²SCAN relaxations of one site, in our DFT code, 2 runs (127 to 128 atoms): 367 to 420 s each on 8 vCPUs (AMD EPYC, Intel Xeon)."]}